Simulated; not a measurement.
{"formula": "Ba3NiRu2O9", "space_group": "P-3m1", "property": "altermagnetism and spin splitting", "method": {"name": "r²SCAN+U (U = 2.4 eV on Ni)", "program": "dft", "known_error": "Its classing of a given order agreed with a second analysis for all 137 antiferromagnets in our tests, so it is as sure as the calculated order and structure."}, "notes": ["The remaining notes are on the crystal's structure and ground state.", "r²SCAN+U can choose the wrong magnetic order, or give one to a crystal that really has none."], "caution": "The crystal's structure or ground state is in some doubt; see the notes after the results.", "structure": {"cell": {"a": 5.678, "c": 6.966}, "sites": [["Ba", "1a", 0, 0, 0], ["Ba", "2d", "1/3", "2/3", 0.3369], ["Ni", "1b", 0, 0, 0.5], ["Ru", "2d", "1/3", "2/3", 0.83], ["O", "3e", 0.5, 0, 0], ["O", "6i", 0.1726, 0.8274, 0.6749]], "relaxed_in": "r²SCAN+U (U = 2.4 eV on Ni)", "starting_structure": "a calculated one from the Alexandria database"}, "values": {"is_altermagnet": false, "largest_spin_moment_within_a_sphere_μB": 1.73}, "ground_state": {"method": "r²SCAN+U", "program": "dft", "energy_above_hull_meV_per_atom": 11, "magnetic_order": "antiferromagnetic"}, "notes_on_the_results": {"notes": ["In the calculated order, spins are parallel out to 4.00 Å, and opposed in all of the Ru–Ru pairs at 4.04 Å and in none at 5.65 Å. The real crystal's pattern can be another.", "It isn't an altermagnet, since a translation takes one spin's atoms to the other's, which makes the two spins' bands the same at every k-point. None of the orders that were searched is one.", "The remaining notes are on the crystal's structure and ground state.", "The crystal lies 11 meV per atom above another structure of this formula, one from the Materials Project in space group P6_3/mmc.", "The crystal has moments on Ru, which has no U, and in our tests on such compounds the gap in r²SCAN+U was typically a third of HSE06's.", "The ground state leaves out spin–orbit coupling, which is strong on Ru, and can change or remove the moments, and with them the order and any gap."]}}